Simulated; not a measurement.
{"material": "Ruddlesden–Popper Ba₂SnO₄, stress-free", "wanted": "its permittivity, soft modes and gap, as a capacitor's dielectric", "series": ["Ruddlesden–Popper A₂SnO₄, stress-free: A changes", "Ruddlesden–Popper Ba₂MO₄, stress-free: M changes", "Ruddlesden–Popper Baₙ₊₁SnₙO₃ₙ₊₁, stress-free: n changes"], "method": "Plane-wave PAW DFT in VASP 6.6.1 (a patched build, r10), at 0 K and without spin, in a neutral periodic cell, Ba₈Sn₄O₁₆. It has a cutoff of 600 eV, mostly the GW potentials, a correction for Pulay stress, and 8 k-points, moved a quarter of a step off Γ. The learned potential PET-MAD searched for distortions from 34 shaken starts, and PBEsol relaxed its lowest minimum. Each functional relaxed the atoms and the lattice itself, and went on downhill wherever a vibration at Γ was unstable, alone or with a strain, whose stiffness was taken from the learned potential. So only distortions with this cell's period were tried. Force constants are by central differences: along all 81 directions in PBEsol, and along the soft and polar ones (16 in r²SCAN+rVV10 and 16 in the LDA) in the others, with PBEsol's between the rest. Optical permittivities and Born charges are by perturbation theory, which VASP doesn't have for meta-GGAs. So each permittivity that is labelled r²SCAN+rVV10 has that functional's structure and forces, but PBEsol's optical part and Born charges on that structure. For fields of 1 MV/cm, the atoms are relaxed at fixed strain under the field's forces on their zero-field Born charges, with the symmetry that the field leaves. Gaps are on a finer mesh through Γ. A hybrid's is for the r²SCAN+rVV10 structure, as PBEsol's gap there plus the hybrid's change from it on a coarse mesh. The dielectric-dependent hybrid is PBE0 with its share of exact exchange set to 1 over PBEsol's mean optical permittivity there. G₀W₀'s gap is likewise PBEsol's plus its change, from PBEsol's orbitals in the primitive cell, with full-frequency screening and the basis extrapolated from cutoffs of 250 and 400 eV.", "definitions": "Permittivities are relative and at fixed strain, for one domain with classical ions at 0 K, and have no part from moving walls, hopping defects or carriers. a, b and c are the conventional axes of the ideal Ruddlesden–Popper structure, as this cell deforms them. Where it shears them, values along a, b and c are along the three perpendicular directions that lie nearest to them. A mean is a third of the trace. A numerical range is for every force constant being 0.1 eV/Å² stiffer or softer, and a permittivity is given as over a value where a direction that carries a dipole is too flat to resolve. The permittivity between two fields is the change in electric displacement over the change in field, each applied to the relaxed cell. An axis's soft mode is the lowest transverse vibration that gives at least a tenth of the ions' permittivity along it, or else the one that gives most. Where several give about a tenth, a slight change in the forces can change which that is. A negative frequency is an imaginary one. A polar distortion is one that allows a polarisation which the ions on their ideal sites wouldn't, and may be only a dopant's off-centring. Shifts are from the nearest ideal sites, less the anions' mean shift. Their polarisation has no part from the electrons, and includes that of the atoms that move around a dopant or vacancy, which isn't ferroelectricity. Space groups hold within 0.012 Å, and coordinations are Hoppe's effective ones. A cell's framework is the bonds of the cations on Sn's sites, up to 1.3 times each one's mean length. The cell counts as its phase while it keeps most of the ideal framework's bonds, gains few others, and keeps roughly its shape, so it may be tilted, distorted, or rebuilt around a dopant.", "known_errors": ["Against measurements, where the first method is judged by marks that were set beforehand. In these checks alone, a cell with any polar distortion counts as having a 1/ε of 0, since none of the measured crystals is ferroelectric.", "1/ε of zirconates, hafnates, scandates and like perovskites at room temperature, in r²SCAN+rVV10, PBEsol and the LDA: 22 values are off by a mean 10%, 13% and 11%, or with signs −2.5%, −8% and −2.3% (mark 20%). That passes.", "1/ε between undoped oxides or their axes, in r²SCAN+rVV10, PBEsol and the LDA: 20 changes are off by 23%, 24% and 26% of their mean size (mark 50%); the sign is right in 20, 20 and 20 of 20 (mark 80%). That passes. Scored again afterwards, with each polar cell's own permittivity: 20 changes are off by 24%, 26% and 26% of their mean size; the sign is right in 20, 19 and 20 of 20.", "The permittivity in a field has no check against measurements for such oxides.", "Undoped oxides' soft modes at room temperature, in r²SCAN+rVV10, PBEsol and the LDA: 11 values are off by a mean 17%, 27% and 15%, or with signs −14%, −27% and −9% (mark 15%). That misses.", "Undoped oxides' lattice constants at room temperature, in r²SCAN+rVV10, PBEsol and the LDA: 12 values are off by a mean 0.2%, 0.3% and 1.2%, or with signs −0.2%, −0.3% and −1.2% (mark 0.5%). That passes.", "Undoped oxides' optical permittivity, which for the first method is PBEsol's on its structure, in r²SCAN+rVV10, PBEsol and the LDA: 7 values are off by a mean 15%, 16% and 15%, or with signs 15%, 16% and 15% (mark 10%). That misses.", "Undoped oxides' gaps, mostly optical ones, in HSE06, the dielectric-dependent hybrid, r²SCAN+rVV10, PBEsol and the LDA: 18 values are off by a mean 8%, 6%, 29%, 42% and 40%, or with signs −2.6%, 3.0%, −29%, −42% and −40% (mark 10%); 11 changes are off by 38%, 20%, 38%, 48% and 43% of their mean size (mark 50%); the sign is right in 10, 11, 10, 9 and 10 of 11 (mark 80%). That passes.", "A ferroelectric cell's permittivity is that of one frozen domain. So a dopant or strain that makes it more polar can lower it here, and yet raise it at room temperature, by bringing the Curie point nearer. No such permittivity has a check against measurements.", "A finer k-mesh moved a soft mode's force constant by up to 0.1 eV/Å² in rutile, anatase and SrTiO₃, which is about 3% of a permittivity of 100, and 30% of one of 1,000. Equivalent axes can differ by as much. Four cases were repeated whole on finer meshes, which moved their gaps by under 1%.", "In the first 63 repeats in Quantum ESPRESSO, with other potentials, PBEsol's 1/ε differed by a median 3%. Soft crystals differed more: KTaO₃'s permittivity was about 330 here and 2,500 there, and BaO's 109 and 75.", "The learned potential slightly favours polar forms. Of the first 135 cells that were searched again from another seed, two ended lower, by 1 and 4 meV per formula unit. "], "static_permittivity_along_a_b_c": {"r²SCAN+rVV10": [19.2, 19.2, 13.0], "PBEsol": [22.9, 22.9, 14.1], "LDA": [21.0, 21.0, 13.5]}, "mean_static_permittivity": {"r²SCAN+rVV10": 17.1, "PBEsol": 20.0, "LDA": 18.5}, "optical_permittivity_along_a_b_c": {"PBEsol on the r²SCAN+rVV10 structure": [4.35, 4.35, 4.47], "PBEsol": [4.35, 4.35, 4.5], "LDA": [4.31, 4.31, 4.47]}, "along b (the most polarisable axis in PBEsol)": {"static_permittivity's_numerical_range": {"r²SCAN+rVV10": [18.8, 19.6], "PBEsol": [22.3, 23.6], "LDA": [20.5, 21.6]}, "permittivity_between_fields_of_±1_MV_per_cm": {"r²SCAN+rVV10": 19.2, "PBEsol": 22.8, "LDA": 21.0}, "polarisation_gained_in_each_field_uC_per_cm2": {"r²SCAN+rVV10": [1.61, 1.61], "PBEsol": [1.93, 1.93], "LDA": [1.77, 1.77]}, "energy_stored_in_each_field_J_per_cm3": {"r²SCAN+rVV10": [0.8, 0.8], "PBEsol": [0.95, 0.95], "LDA": [0.88, 0.88]}}, "soft_mode_along_a_b_c_per_cm": {"r²SCAN+rVV10": [125, 125, 161], "PBEsol": [113, 113, 155], "LDA": [120, 120, 164]}, "its_share_of_the_ions'_permittivity": {"r²SCAN+rVV10": [0.48, 0.48, 0.54], "PBEsol": [0.55, 0.55, 0.55], "LDA": [0.52, 0.52, 0.53]}, "the_cell's_lowest_and_highest_optical_vibration_per_cm": {"PBEsol": [49, 697]}, "gap_eV": {"r²SCAN+rVV10": 3.49, "PBEsol": 2.81, "LDA": 3.02, "HSE06": 4.48, "dielectric-dependent hybrid": 5.01, "G₀W₀": 4.64}, "dielectric-dependent_hybrid's_share_of_exact_exchange": 0.228, "space_group": {"r²SCAN+rVV10": "I4/mmm", "PBEsol": "I4/mmm", "LDA": "I4/mmm"}, "a_b_c_A": {"r²SCAN+rVV10": [4.144, 4.144, 13.277], "PBEsol": [4.151, 4.151, 13.165], "LDA": [4.108, 4.108, 13.064]}, "angles_deg": {"r²SCAN+rVV10": [90.0, 90.0, 90.0], "PBEsol": [90.0, 90.0, 90.0], "LDA": [90.0, 90.0, 90.0]}, "volume_per_formula_unit_A3": {"r²SCAN+rVV10": 113.98, "PBEsol": 113.43, "LDA": 110.23}, "mean_polar_shift_of_Sn_along_a_b_c_A": {"r²SCAN+rVV10": [0.0, 0.0, 0.0], "PBEsol": [0.0, 0.0, 0.0], "LDA": [0.0, 0.0, 0.0]}, "mean_angle_at_the_anions_that_join_octahedra_deg": {"r²SCAN+rVV10": 180.0, "PBEsol": 180.0, "LDA": 180.0}, "what_explains_them_in_r²SCAN+rVV10": {"by_element": {"Ba": {"mean_bond_A": 2.839, "shortest_bond_A": 2.627, "coordination": 8.7, "largest_shift_A": 0.05, "mean_PBEsol_born_charge_along_a_b_c_e": [2.6, 2.6, 2.94]}, "Sn": {"mean_bond_A": 2.07, "shortest_bond_A": 2.067, "coordination": 6.0, "largest_shift_A": 0.0, "mean_PBEsol_born_charge_along_a_b_c_e": [4.43, 4.43, 3.58]}, "O": {"largest_shift_A": 0.01, "mean_PBEsol_born_charge_along_a_b_c_e": [-2.41, -2.41, -2.37]}}, "framework's_bonds": {"ideal": 24, "lost": 0, "new": 0}, "valence_edge": {"over_the_mean_potential_at_the_oxygen_cores_eV": 121.64, "elements'_shares": {"O": 0.93, "Ba": 0.06}}, "conduction_edge": {"over_the_mean_potential_at_the_oxygen_cores_eV": 125.13, "elements'_shares": {"O": 0.49, "Sn": 0.44, "Ba": 0.07}}}, "r²SCAN+rVV10_structure": {"cell_A": [[4.144, 4.144, 0.0], [4.144, -4.144, 0.0], [0.0, 0.0, -13.277]], "fractional_positions": {"Ba": "0.0000 0.5000 0.1464; 0.0000 0.5000 0.8536; 0.5000 0.0000 0.1464; 0.5000 0.0000 0.8536; 0.0000 0.0000 0.6464; 0.0000 0.0000 0.3536; 0.5000 0.5000 0.6464; 0.5000 0.5000 0.3536", "Sn": "0.0000 0.5000 0.5000; 0.5000 0.0000 0.5000; 0.0000 0.0000 0.0000; 0.5000 0.5000 0.0000", "O": "0.0000 0.5000 0.6557; 0.0000 0.5000 0.3443; 0.2500 0.2500 0.5000; 0.0000 0.0000 0.1557; 0.0000 0.0000 0.8443; 0.5000 0.0000 0.6557; 0.5000 0.0000 0.3443; 0.2500 0.2500 0.0000; 0.2500 0.7500 0.5000; 0.2500 0.7500 0.0000; 0.7500 0.2500 0.5000; 0.7500 0.7500 0.5000; 0.5000 0.5000 0.1557; 0.5000 0.5000 0.8443; 0.7500 0.7500 0.0000; 0.7500 0.2500 0.0000"}}, "run_times": ["a search with the learned potential PET-MAD, 3 runs (16 to 28 atoms): 40 to 80 s each on 16 vCPUs (AMD EPYC).", "PBEsol relaxation in VASP, 7 runs (16 to 28 atoms): 140 to 621 s each on 16 vCPUs (AMD EPYC, Intel Xeon).", "PBEsol forces on displaced atoms in VASP, 4 runs (16 to 28 atoms): 486 to 1,005 s each on 16 vCPUs (AMD EPYC).", "r²SCAN+rVV10 relaxation in VASP, 3 runs (16 to 28 atoms): 1,218 to 1,825 s each on 16 vCPUs (AMD EPYC).", "PBEsol permittivity and Born charges by perturbation theory in VASP, 4 runs (16 to 28 atoms): 1,070 to 1,947 s each on 16 vCPUs (AMD EPYC, Intel Xeon).", "r²SCAN+rVV10 forces on displaced atoms in VASP, 6 runs (16 to 28 atoms): 663 to 1,448 s each on 16 vCPUs (AMD EPYC, Intel Xeon).", "r²SCAN+rVV10 relaxation under constant forces in VASP (28 atoms): 1,198 s on 16 vCPUs (AMD EPYC).", "r²SCAN+rVV10 levels on a fine mesh in VASP (28 atoms): 479 s on 16 vCPUs (AMD EPYC).", "PBEsol relaxation under constant forces in VASP (28 atoms): 161 s on 16 vCPUs (Intel Xeon).", "PBEsol levels on a fine mesh in VASP, 4 runs (16 to 28 atoms): 127 to 315 s each on 16 vCPUs (AMD EPYC, Intel Xeon).", "LDA relaxation in VASP, 3 runs (16 to 28 atoms): 287 to 386 s each on 16 vCPUs (AMD EPYC).", "LDA forces on displaced atoms in VASP, 3 runs (16 to 28 atoms): 438 to 568 s each on 16 vCPUs (AMD EPYC).", "LDA permittivity and Born charges by perturbation theory in VASP (28 atoms): 1,618 s on 16 vCPUs (AMD EPYC).", "LDA relaxation under constant forces in VASP (28 atoms): 145 s on 16 vCPUs (Intel Xeon).", "LDA levels on a fine mesh in VASP (28 atoms): 313 s on 16 vCPUs (AMD EPYC).", "HSE06 single point in VASP, 3 runs (16 to 28 atoms): 446 to 1,431 s each on 32 vCPUs (AMD EPYC).", "dielectric-dependent hybrid single point in VASP (28 atoms): 1,232 s on 32 vCPUs (AMD EPYC).", "PBEsol levels corrected by G₀W₀ in VASP (7 atoms): 2,975 s on 32 vCPUs (Intel Xeon)."]}